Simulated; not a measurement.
{"formula": "TaCo9Al2", "space_group": "P4/mmm", "property": "optical response and colour of a metal", "method": {"name": "r²SCAN", "program": "dft", "known_error": "In our tests on 21 metals, its reflectance near 633 nm missed the measured one by 4 percentage points in the median, but by 19 to 28 in copper, TiN and AuAl₂, and in an earlier test by 38 in VN."}, "notes": ["The spectrum is that of independent particles, without local fields or spin–orbit coupling. The free electrons' damping isn't calculated, but taken as 0.1 eV. The transitions between bands are smeared by 0.1 eV, and their lifetimes, which would smooth peaks and dips, are left out.", "A reflectance is a flat surface's at normal incidence, and the colour is that of its mirror reflection in daylight. They and ε are means over polarisations. The film is free-standing and has that mean ε, and the sunlight is AM1.5G. The sphere is far smaller than the wavelength, and a value for a range is a mean over photon energy. The dip is the lowest clear local minimum from 390 to 750 nm, and its place is only rough.", "These are the figures of the magnetic order that is given, and can change much with that order. The plasma energy and colour can be far off if the moments are false.", "The lowest plasmon is taken as the first energy at which ε₁ rises through zero with an ε₂ under 2, or under 5 if that zero is sharp. The strongest peak of energy loss can lie far higher. Over 8 eV ε₁ often grazes zero, so the plasmon can be many eV wide, and another zero could have counted. Its energy hasn't been tested against measurement.", "The remaining notes are on the crystal's structure and ground state.", "r²SCAN puts the magnetic metals Cr, Fe and Co too low in energy beside many of their compounds, so one that has been made can seem unstable, most of all where that element is among its competing phases.", "r²SCAN can give a metal moments that are too large, or that the real one lacks, and can choose the wrong order."], "caution": "The crystal's structure or ground state is in some doubt; see the notes after the results.", "structure": {"cell": {"a": 3.998, "c": 8.813}, "sites": [["Ta", "1a", 0, 0, 0], ["Co", "1c", 0.5, 0.5, 0], ["Co", "2e", 0, 0.5, 0.5], ["Co", "2h", 0.5, 0.5, 0.3385], ["Co", "4i", 0, 0.5, 0.1776], ["Al", "2g", 0, 0, 0.34]], "relaxed_in": "r²SCAN", "starting_structure": "a guess, made by putting other elements into another crystal's structure, and relaxing or resizing it with learned potentials"}, "values": {"unscreened_plasma_energy_of_free_electrons_eV": 4.12, "least_unscreened_plasma_energy_over_polarisations_eV": 2.37, "polarisation_of_plasmon_and_onset": "across c", "lowest_plasmon_eV": 17.01, "interband_onset_eV": null, "reflectance_percent": {"450 nm": 54, "550 nm": 54, "633 nm": 58, "650 nm": 58}, "permittivity_at_633_nm": {"ε1": -0.75, "ε2": 25}, "dip_in_reflectance": {"wavelength_nm": 490, "reflectance_percent": 51}, "interband_ε2": {"0.5 eV": 67, "0.75 eV": 38, "1 eV": 27, "1.25 eV": 31, "1.5 eV": 31, "2 eV": 24, "3 eV": 18, "5 eV": 7.3}, "plasmonic_quality_−ε1/ε2_at_633_nm": 0.03, "colour_CIELAB": {"L*": 79, "a*": 4, "b*": 1, "C*": 4}, "sunlight_absorbed_by_an_opaque_piece_percent": 41, "daylight_through_a_10_nm_film_percent": 22, "width_of_hyperbolic_range_eV": 0.0, "absorption_of_a_small_sphere_in_water_um2_per_um3": {"400 to 700 nm": 13, "700 to 1350 nm": 4.7}, "mean_interband_ε2_from_800_to_2500_nm": 35}, "ground_state": {"method": "r²SCAN", "program": "dft", "energy_above_hull_meV_per_atom": 84, "magnetic_order": "ferromagnetic"}, "notes_on_the_results": {"notes": ["The free electrons' plasma energy is 4.12 eV (4.8 across c and 2.4 along c). The plasmon is given for light polarised across c, where the crystal conducts best. That polarisation's ε₁ first rises through zero at 1.10 eV, but with an ε₂ of 23 that is too damped to count as a plasmon. The lowest zero that is sharp, or has little loss, is the plasmon at 17.01 eV.", "For light polarised across c, the ε₂ of the transitions between bands is already over 1 at 0.3 eV, the lowest energy that is looked at, so no onset is given. A clear window, in which it stays under 1 just above the plasmon, is looked for only where the plasmon lies under 5 eV.", "At 633 nm, by axis, ε is 0.84 + 25i across c and −3.9 + 25i along c. Depending on the polarisation, it reflects 56% across c and 60% along c, a contrast of 3 points by the unrounded values.", "The absorption of a small sphere of it in water has no strong, clear peak between 0.5 and 5 eV, but rises to 72 μm² per μm³ by 5 eV. The sphere's plasmon needs ε₁ near −3.5 and a small ε₂.", "From 1.51 eV to 2.01 eV, ε₁ is negative for one polarisation and positive for another, and that is the widest of several such stretches. But to count as hyperbolic it has to be larger in size than ε₂ in both, and no such range is 0.05 eV wide. Within that stretch it comes nearest at 1.64 eV, where ε is 3.7 + 26i across c and −5.8 + 35i along c.", "The remaining notes are on the crystal's structure and ground state.", "The crystal's relaxation moved far from the starting structure."]}, "run_times": {"this_property": ["r²SCAN single point with independent-particle optics (12 atoms, 726 k-points, 363-point k-mesh for the optics, 193 bands, k·p interpolation between the k-points, spin-polarised): 1.7 min on 16 vCPUs (Intel Xeon)."]}}